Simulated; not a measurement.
{"material": "amorphous Zr₀.₈Y₀.₂O₁.₉ on Si", "family": "amorphous insulators on silicon, germanium and other cubic channels", "design": {"channel": "Si", "host": "Zr", "guest": "Y", "share": 0.2, "nitrogen": 0}, "what": "one periodic stack of amorphous Zr₀.₈Y₀.₂O₁.₉ and Si(001), with two interfaces", "formula": "Y8Zr32O92Si88", "method": "A stack is periodic, with two abrupt interfaces on Si(001), and has no native oxide, interlayer, hydrogen or fixed charge. The insulator has just enough extra anions to take the electrons of the faces' cut bonds. The insulator was melted and quenched between the faces by the learned potential PET-MAD, with every mass set to 25 u, under restraints that keep the channel whole, its back bonds free of anions, the anions apart and the film unpolarised. Then r²SCAN relaxed it for up to about eight steps at one k-point, with the channel's inner planes held, and lined up the two sides by the potentials at their atoms. The insulator's edges are medians over 6 cells of the glass alone, which PET-MAD quenched and r²SCAN relaxed. They are from PBE0 with 1/ε∞ of exact exchange, in one snapshot of PET-MAD's zero-point and 300 K vibrations. The channel's edges are HSE06's at r²SCAN's lattice, with the valence edge raised as spin–orbit coupling raises r²SCAN's. The code is our DFT code, but for the channel's lattice and spin–orbit shift and the glass's ε∞, which are VASP's.", "check_against_measurements": {"summary": "This method failed its check, against internal photoemission from one group on 12 channels and photoemission from seven groups on silicon. Between channels, a change in the insulator's conduction edge over the channel's valence edge was 0.68 eV off (root mean square), where 0.5 was allowed and predicting no change gives 0.70. A change of insulator was 0.69 eV off for electrons, against 0.64, and 0.87 for holes, against 0.92. Without silica, both were about twice as far off as predicting no change. Against internal photoemission, the conduction edges of insulators other than silica lay 0.5 eV too low on silicon, on average, and 0.5 eV too high on germanium. Barriers for holes were 0.7 eV too high on average, and Al₂O₃'s and HfO₂'s on silicon 0.9 to 2.3 eV too high. Nine of the alloy channels weren't compared, SiGe among them. The channel's gap, which the barrier for electrons subtracts, is unchecked, as are the density, the permittivity and the bonds.", "properties": {}}, "caveats": ["The potential feels no long-range field, and it sets where the ions near the interface end up, and so the interface's dipole. Melting eight pairs again in r²SCAN moved their mean barriers by up to 0.7 eV, and the standard errors leave that out.", "A stack has a gap if r²SCAN gives it over 0.3 eV at its one k-point. The others are averaged in, and the mean is unsound if they are the majority.", "By our own rule, a cell is partly crystallised if its cations' strongest Bragg peak is over half a perfect crystal's. Glassy ones have 0.15 to 0.4 of it, and some lie between.", "The hybrid's gaps of these glasses can miss those of real films by about 2 eV either way. Silica's is 9.9 eV against a measured 8.9 (Afanas'ev and Stesmans, 2000)."], "why_null": "On silicon, melts by this potential put the conduction edges of Al₂O₃, AlN and ZrO₂ 0.9 to 1.7 eV below those from internal photoemission, so such melts' barriers are left null where the cations are mostly Al or mostly Zr.", "against_photoemission": "This very pair wasn't compared. In the check's ZrO₂ on Si, the insulator's conduction edge over the channel's valence edge is 0.57 eV below the median of 3 series of measurements (whose values span 1.0 eV), and the barrier for holes is 0.30 eV above the median of 3 series of measurements (whose values span 0.6 eV). This design may miss by another amount.", "this_stack": {"electron_barrier_ev": null, "hole_barrier_ev": null, "r2scan_gap_at_one_k_point_ev": 1.188}, "mean_of_all_stacks": {"electron_barrier_ev": null, "hole_barrier_ev": null, "percent_with_a_gap": 100.0}, "partly_crystallised": false, "strongest_bragg_peak_of_the_cations": 0.273, "mean_atom_of_the_channel_faces": {"bonds_to_insulator_anions": 2.0, "bonds_to_insulator_cations": 0.0, "bonds_along_the_face": 0.0, "share_with_under_four_bonds": 0.0}, "largest_force_left_ev_angstrom": 0.062, "quench_ps": 13.8, "structure_from_learned_potential": {"lattice_angstrom": [[10.88, 0.0, 0.0], [0.0, 10.88, 0.0], [0.0, 0.0, 30.503]], "sites_fractional": [["Si", 0.042, 0.0124, 0.4508], ["Si", 0.2241, 0.2418, 0.45], ["Si", 0.9718, 0.4754, 0.4415], ["Si", 0.277, 0.7691, 0.4414], ["Si", 0.4827, 0.974, 0.4521], ["Si", 0.7732, 0.2652, 0.4514], ["Si", 0.5268, 0.5303, 0.452], ["Si", 0.7387, 0.7311, 0.4417], ["Si", 0.1214, 0.3702, 0.4001], ["Si", 0.3765, 0.1282, 0.4084], ["Si", 0.1352, 0.8802, 0.399], ["Si", 0.3853, 0.6226, 0.4014], ["Si", 0.6283, 0.3764, 0.4073], ["Si", 0.8816, 0.1186, 0.4078], ["Si", 0.6237, 0.8767, 0.4024], ["Si", 0.872, 0.6197, 0.3971], ["Si", 0.9951, 0.2447, 0.3573], ["Si", 0.2583, 0.0082, 0.3569], ["Si", 0.003, 0.752, 0.3568], ["Si", 0.2508, 0.5003, 0.358], ["Si", 0.5011, 0.2511, 0.361], ["Si", 0.7525, 0.0023, 0.3594], ["Si", 0.5027, 0.7515, 0.3562], ["Si", 0.7445, 0.4944, 0.356], ["Si", 0.125, 0.125, 0.3121], ["Si", 0.375, 0.375, 0.3121], ["Si", 0.125, 0.625, 0.3121], ["Si", 0.375, 0.875, 0.3121], ["Si", 0.625, 0.125, 0.3121], ["Si", 0.875, 0.375, 0.3121], ["Si", 0.625, 0.625, 0.3121], ["Si", 0.875, 0.875, 0.3121], ["Si", 0.0, 0.0, 0.2675], ["Si", 0.25, 0.25, 0.2675], ["Si", 0.0, 0.5, 0.2675], ["Si", 0.25, 0.75, 0.2675], ["Si", 0.5, 0.0, 0.2675], ["Si", 0.75, 0.25, 0.2675], ["Si", 0.5, 0.5, 0.2675], ["Si", 0.75, 0.75, 0.2675], ["Si", 0.125, 0.375, 0.2229], ["Si", 0.375, 0.125, 0.2229], ["Si", 0.125, 0.875, 0.2229], ["Si", 0.375, 0.625, 0.2229], ["Si", 0.625, 0.375, 0.2229], ["Si", 0.875, 0.125, 0.2229], ["Si", 0.625, 0.875, 0.2229], ["Si", 0.875, 0.625, 0.2229], ["Si", 0.0, 0.25, 0.1783], ["Si", 0.25, 0.0, 0.1783], ["Si", 0.0, 0.75, 0.1783], ["Si", 0.25, 0.5, 0.1783], ["Si", 0.5, 0.25, 0.1783], ["Si", 0.75, 0.0, 0.1783], ["Si", 0.5, 0.75, 0.1783], ["Si", 0.75, 0.5, 0.1783], ["Si", 0.125, 0.125, 0.1338], ["Si", 0.375, 0.375, 0.1338], ["Si", 0.125, 0.625, 0.1338], ["Si", 0.375, 0.875, 0.1338], ["Si", 0.625, 0.125, 0.1338], ["Si", 0.875, 0.375, 0.1338], ["Si", 0.625, 0.625, 0.1338], ["Si", 0.875, 0.875, 0.1338], ["Si", 0.0013, 0.005, 0.0892], ["Si", 0.2484, 0.2483, 0.0861], ["Si", 0.0002, 0.5011, 0.0898], ["Si", 0.2544, 0.7447, 0.0899], ["Si", 0.4994, 0.0045, 0.0867], ["Si", 0.7508, 0.249, 0.0872], ["Si", 0.5037, 0.5006, 0.0878], ["Si", 0.7448, 0.7512, 0.0882], ["Si", 0.123, 0.3833, 0.0429], ["Si", 0.3768, 0.1264, 0.0381], ["Si", 0.1295, 0.8737, 0.0491], ["Si", 0.3818, 0.6282, 0.0425], ["Si", 0.6292, 0.3771, 0.0416], ["Si", 0.8841, 0.1323, 0.0414], ["Si", 0.6292, 0.884, 0.0414], ["Si", 0.8713, 0.6209, 0.046], ["Si", 0.9835, 0.2827, 0.9948], ["Si", 0.2647, 0.969, 0.9999], ["Si", 0.9814, 0.769, 0.0082], ["Si", 0.2704, 0.4868, 0.9992], ["Si", 0.485, 0.2805, 0.9947], ["Si", 0.7847, 0.9843, 0.9977], ["Si", 0.4874, 0.7745, 0.9977], ["Si", 0.7722, 0.4847, 0.9961], ["O", 0.0082, 0.548, 0.4876], ["O", 0.119, 0.5764, 0.8714], ["O", 0.2561, 0.3345, 0.4889], ["Zr", 0.7202, 0.9758, 0.6357], ["O", 0.4557, 0.5807, 0.6614], ["O", 0.7764, 0.0007, 0.5648], ["O", 0.9963, 0.9897, 0.7574], ["O", 0.6022, 0.4176, 0.778], ["Zr", 0.9923, 0.2016, 0.8183], ["O", 0.4214, 0.1611, 0.8227], ["O", 0.1272, 0.5533, 0.7774], ["O", 0.6455, 0.5993, 0.7164], ["Zr", 0.76, 0.0166, 0.8829], ["O", 0.8657, 0.3717, 0.9752], ["Zr", 0.8051, 0.3288, 0.6306], ["O", 0.1298, 0.1292, 0.4644], ["O", 0.9333, 0.7286, 0.7964], ["O", 0.1142, 0.0653, 0.8404], ["O", 0.3475, 0.8526, 0.6613], ["O", 0.6747, 0.6867, 0.8033], ["O", 0.3194, 0.8742, 0.5779], ["O", 0.8071, 0.8497, 0.729], ["O", 0.9013, 0.2968, 0.5718], ["O", 0.5916, 0.8409, 0.6623], ["O", 0.1062, 0.3506, 0.8298], ["Zr", 0.7748, 0.0266, 0.7503], ["O", 0.257, 0.2002, 0.8996], ["Zr", 0.0916, 0.7292, 0.9059], ["O", 0.452, 0.0181, 0.9122], ["O", 0.3628, 0.5233, 0.5796], ["O", 0.6685, 0.1844, 0.7657], ["Zr", 0.2844, 0.5064, 0.6409], ["O", 0.7194, 0.5476, 0.9521], ["O", 0.5398, 0.7384, 0.9488], ["O", 0.8085, 0.8017, 0.62], ["O", 0.1755, 0.8301, 0.8047], ["O", 0.6314, 0.4223, 0.6239], ["O", 0.2603, 0.7926, 0.9034], ["Zr", 0.043, 0.5571, 0.7103], ["Zr", 0.0954, 0.2746, 0.5972], ["O", 0.4214, 0.8991, 0.8367], ["Y", 0.6888, 0.6252, 0.646], ["O", 0.8569, 0.3489, 0.8293], ["O", 0.5173, 0.2607, 0.5712], ["Y", 0.2859, 0.0167, 0.7968], ["O", 0.3757, 0.8454, 0.7516], ["O", 0.1776, 0.0014, 0.9579], ["O", 0.8317, 0.0039, 0.8179], ["Zr", 0.0235, 0.7398, 0.5062], ["O", 0.4038, 0.3988, 0.8695], ["Zr", 0.6395, 0.1136, 0.5449], ["O", 0.6591, 0.4823, 0.8689], ["O", 0.3728, 0.8701, 0.983], ["Zr", 0.2212, 0.9718, 0.6217], ["O", 0.0694, 0.8458, 0.6285], ["Zr", 0.433, 0.8373, 0.901], ["O", 0.7818, 0.3501, 0.6956], ["O", 0.761, 0.0387, 0.949], ["Zr", 0.5469, 0.4535, 0.5633], ["Zr", 0.9959, 0.891, 0.8152], ["O", 0.6323, 0.6373, 0.462], ["O", 0.4279, 0.625, 0.7796], ["Zr", 0.4902, 0.2268, 0.7647], ["O", 0.7116, 0.4624, 0.5359], ["Zr", 0.1983, 0.376, 0.7681], ["O", 0.0279, 0.9218, 0.4929], ["Zr", 0.4595, 0.8044, 0.6084], ["O", 0.3772, 0.8676, 0.4618], ["Y", 0.2419, 0.5139, 0.5207], ["O", 0.1087, 0.5705, 0.6458], ["O", 0.0428, 0.7041, 0.9664], ["Zr", 0.9853, 0.687, 0.6109], ["Zr", 0.0298, 0.1704, 0.7083], ["O", 0.6011, 0.9317, 0.7595], ["Y", 0.2177, 0.4081, 0.8953], ["O", 0.0757, 0.3699, 0.7174], ["O", 0.1113, 0.6924, 0.5596], ["O", 0.8784, 0.373, 0.4667], ["O", 0.8978, 0.2022, 0.7594], ["O", 0.388, 0.0829, 0.6449], ["Zr", 0.773, 0.3522, 0.7594], ["O", 0.5729, 0.9414, 0.5872], ["O", 0.3891, 0.093, 0.7391], ["Zr", 0.2469, 0.7073, 0.7635], ["O", 0.693, 0.1714, 0.6155], ["O", 0.6545, 0.1674, 0.874], ["Zr", 0.7858, 0.6813, 0.752], ["O", 0.5874, 0.6725, 0.5826], ["O", 0.1565, 0.1103, 0.5854], ["O", 0.4878, 0.3221, 0.699], ["O", 0.8578, 0.0466, 0.6857], ["O", 0.1259, 0.7313, 0.7174], ["O", 0.8624, 0.5111, 0.6121], ["Zr", 0.463, 0.9534, 0.6997], ["Y", 0.9919, 0.8769, 0.6947], ["Zr", 0.4768, 0.5046, 0.7221], ["O", 0.0022, 0.8877, 0.8841], ["O", 0.8875, 0.6712, 0.551], ["O", 0.371, 0.3773, 0.9889], ["O", 0.0545, 0.2419, 0.9501], ["Y", 0.9644, 0.5389, 0.8279], ["O", 0.0941, 0.4295, 0.5595], ["Y", 0.7273, 0.8044, 0.5495], ["O", 0.8697, 0.6406, 0.8825], ["Zr", 0.5066, 0.5052, 0.8319], ["O", 0.2019, 0.695, 0.4797], ["O", 0.718, 0.2092, 0.4965], ["Zr", 0.8938, 0.4636, 0.5432], ["Zr", 0.6957, 0.6589, 0.8966], ["O", 0.9216, 0.157, 0.8826], ["O", 0.5374, 0.259, 0.9453], ["O", 0.2212, 0.5257, 0.9517], ["O", 0.6035, 0.076, 0.6818], ["Zr", 0.5235, 0.7982, 0.7971], ["O", 0.9823, 0.2557, 0.65], ["O", 0.2489, 0.3337, 0.6326], ["Zr", 0.5126, 0.2135, 0.6425], ["O", 0.1277, 0.0385, 0.6813], ["O", 0.6785, 0.8527, 0.8831], ["O", 0.8187, 0.7838, 0.4826], ["Y", 0.7643, 0.3243, 0.8952], ["O", 0.9042, 0.6607, 0.6852], ["O", 0.3809, 0.383, 0.7769], ["Zr", 0.1038, 0.0961, 0.9095], ["O", 0.5052, 0.6771, 0.863], ["O", 0.2784, 0.5176, 0.7137], ["O", 0.8822, 0.8708, 0.9901], ["O", 0.4654, 0.4967, 0.4993], ["O", 0.1478, 0.1928, 0.7661], ["O", 0.8836, 0.5135, 0.7575], ["Zr", 0.4513, 0.1828, 0.8897], ["O", 0.5485, 0.013, 0.4979]]}, "structure_after_r2scan": {"lattice_angstrom": [[10.88, 0.0, 0.0], [0.0, 10.88, 0.0], [0.0, 0.0, 30.503]], "sites_fractional": [["Si", 0.0395, 0.0114, 0.4495], ["Si", 0.2205, 0.2402, 0.4496], ["Si", 0.9681, 0.4741, 0.4418], ["Si", 0.2725, 0.7687, 0.4416], ["Si", 0.4783, 0.9718, 0.4514], ["Si", 0.7698, 0.2639, 0.4509], ["Si", 0.5232, 0.5306, 0.452], ["Si", 0.7347, 0.7295, 0.4417], ["Si", 0.1189, 0.3702, 0.4004], ["Si", 0.3745, 0.1278, 0.4088], ["Si", 0.1336, 0.88, 0.3986], ["Si", 0.3817, 0.6222, 0.4019], ["Si", 0.6253, 0.3763, 0.4077], ["Si", 0.8793, 0.1178, 0.4079], ["Si", 0.6217, 0.8764, 0.4026], ["Si", 0.8697, 0.6193, 0.3975], ["Si", 0.9939, 0.2441, 0.3572], ["Si", 0.2579, 0.0077, 0.3567], ["Si", 0.0019, 0.751, 0.3569], ["Si", 0.2492, 0.4993, 0.3578], ["Si", 0.4997, 0.2501, 0.3607], ["Si", 0.7511, 0.0013, 0.359], ["Si", 0.5012, 0.7501, 0.3564], ["Si", 0.7431, 0.4931, 0.356], ["Si", 0.125, 0.125, 0.3121], ["Si", 0.375, 0.375, 0.3121], ["Si", 0.125, 0.625, 0.3121], ["Si", 0.375, 0.875, 0.3121], ["Si", 0.625, 0.125, 0.3121], ["Si", 0.875, 0.375, 0.3121], ["Si", 0.625, 0.625, 0.3121], ["Si", 0.875, 0.875, 0.3121], ["Si", 0.0, 0.0, 0.2675], ["Si", 0.25, 0.25, 0.2675], ["Si", 0.0, 0.5, 0.2675], ["Si", 0.25, 0.75, 0.2675], ["Si", 0.5, 0.0, 0.2675], ["Si", 0.75, 0.25, 0.2675], ["Si", 0.5, 0.5, 0.2675], ["Si", 0.75, 0.75, 0.2675], ["Si", 0.125, 0.375, 0.2229], ["Si", 0.375, 0.125, 0.2229], ["Si", 0.125, 0.875, 0.2229], ["Si", 0.375, 0.625, 0.2229], ["Si", 0.625, 0.375, 0.2229], ["Si", 0.875, 0.125, 0.2229], ["Si", 0.625, 0.875, 0.2229], ["Si", 0.875, 0.625, 0.2229], ["Si", 0.0, 0.25, 0.1783], ["Si", 0.25, 0.0, 0.1783], ["Si", 0.0, 0.75, 0.1783], ["Si", 0.25, 0.5, 0.1783], ["Si", 0.5, 0.25, 0.1783], ["Si", 0.75, 0.0, 0.1783], ["Si", 0.5, 0.75, 0.1783], ["Si", 0.75, 0.5, 0.1783], ["Si", 0.125, 0.125, 0.1338], ["Si", 0.375, 0.375, 0.1338], ["Si", 0.125, 0.625, 0.1338], ["Si", 0.375, 0.875, 0.1338], ["Si", 0.625, 0.125, 0.1338], ["Si", 0.875, 0.375, 0.1338], ["Si", 0.625, 0.625, 0.1338], ["Si", 0.875, 0.875, 0.1338], ["Si", 0.0015, 0.0045, 0.0891], ["Si", 0.2486, 0.2486, 0.086], ["Si", 0.9985, 0.5016, 0.0892], ["Si", 0.2536, 0.7449, 0.09], ["Si", 0.4987, 0.0049, 0.0867], ["Si", 0.7503, 0.2486, 0.0872], ["Si", 0.502, 0.5009, 0.0881], ["Si", 0.7449, 0.7503, 0.0888], ["Si", 0.1221, 0.382, 0.0426], ["Si", 0.3762, 0.1273, 0.0373], ["Si", 0.129, 0.8731, 0.0487], ["Si", 0.3791, 0.6263, 0.0422], ["Si", 0.6255, 0.3759, 0.0421], ["Si", 0.8822, 0.1301, 0.041], ["Si", 0.6286, 0.8816, 0.0424], ["Si", 0.8672, 0.621, 0.045], ["Si", 0.9835, 0.279, 0.9949], ["Si", 0.2668, 0.9671, 0.9999], ["Si", 0.9783, 0.7705, 0.0087], ["Si", 0.2665, 0.4873, 0.9983], ["Si", 0.4817, 0.2839, 0.9937], ["Si", 0.7802, 0.9819, 0.9982], ["Si", 0.4884, 0.7714, 0.9991], ["Si", 0.7677, 0.4793, 0.9963], ["O", 0.0053, 0.5452, 0.4883], ["O", 0.1074, 0.5679, 0.8727], ["O", 0.2514, 0.3314, 0.4894], ["Zr", 0.7044, 0.966, 0.6347], ["O", 0.441, 0.5834, 0.6615], ["O", 0.7615, 0.9919, 0.5647], ["O", 0.9811, 0.9792, 0.7604], ["O", 0.5888, 0.4098, 0.7786], ["Zr", 0.9769, 0.1975, 0.8214], ["O", 0.4119, 0.1582, 0.8231], ["O", 0.118, 0.5471, 0.7779], ["O", 0.6355, 0.5897, 0.7163], ["Zr", 0.7352, 0.0201, 0.8836], ["O", 0.8649, 0.368, 0.9769], ["Zr", 0.7961, 0.3208, 0.6311], ["O", 0.1264, 0.1278, 0.4646], ["O", 0.9225, 0.7234, 0.7969], ["O", 0.1023, 0.0602, 0.8413], ["O", 0.337, 0.8481, 0.6647], ["O", 0.6616, 0.6826, 0.8025], ["O", 0.3095, 0.8585, 0.582], ["O", 0.7931, 0.8435, 0.7288], ["O", 0.8926, 0.2914, 0.5722], ["O", 0.5808, 0.8321, 0.6643], ["O", 0.0921, 0.3449, 0.831], ["Zr", 0.767, 0.0185, 0.7527], ["O", 0.2471, 0.1896, 0.899], ["Zr", 0.1109, 0.7179, 0.9098], ["O", 0.4536, 0.0238, 0.9132], ["O", 0.3534, 0.5179, 0.5801], ["O", 0.6574, 0.178, 0.765], ["Zr", 0.271, 0.5002, 0.6406], ["O", 0.7095, 0.5211, 0.9493], ["O", 0.5437, 0.7329, 0.9505], ["O", 0.7979, 0.7949, 0.62], ["O", 0.1648, 0.8261, 0.8049], ["O", 0.6228, 0.4159, 0.6249], ["O", 0.276, 0.7796, 0.9065], ["Zr", 0.0319, 0.5505, 0.7109], ["Zr", 0.0861, 0.2658, 0.5969], ["O", 0.4108, 0.8983, 0.838], ["Y", 0.6852, 0.6154, 0.6467], ["O", 0.8428, 0.3447, 0.8314], ["O", 0.5104, 0.2564, 0.5715], ["Y", 0.2741, 0.0133, 0.7974], ["O", 0.3641, 0.8426, 0.7535], ["O", 0.1798, 0.9949, 0.9574], ["O", 0.8176, 0.9921, 0.821], ["Zr", 0.0155, 0.7388, 0.5061], ["O", 0.3843, 0.3929, 0.8704], ["Zr", 0.6329, 0.1125, 0.5438], ["O", 0.6351, 0.4747, 0.8687], ["O", 0.3784, 0.8709, 0.9831], ["Zr", 0.2129, 0.9638, 0.6241], ["O", 0.0589, 0.8405, 0.6304], ["Zr", 0.4428, 0.8438, 0.9026], ["O", 0.7765, 0.3416, 0.6966], ["O", 0.7452, 0.0323, 0.9494], ["Zr", 0.5394, 0.4512, 0.5634], ["Zr", 0.9856, 0.8827, 0.8189], ["O", 0.6271, 0.6387, 0.4633], ["O", 0.4157, 0.6202, 0.7788], ["Zr", 0.4801, 0.2238, 0.7652], ["O", 0.7054, 0.4578, 0.5368], ["Zr", 0.1845, 0.3679, 0.7689], ["O", 0.0218, 0.9193, 0.4914], ["Zr", 0.449, 0.7874, 0.6128], ["O", 0.3732, 0.8661, 0.4626], ["Y", 0.2328, 0.5106, 0.5202], ["O", 0.0961, 0.5644, 0.6462], ["O", 0.038, 0.7012, 0.9675], ["Zr", 0.9768, 0.6834, 0.611], ["Zr", 0.0148, 0.1635, 0.7091], ["O", 0.5897, 0.9272, 0.7604], ["Y", 0.1987, 0.3958, 0.8985], ["O", 0.0622, 0.3638, 0.7183], ["O", 0.1021, 0.6897, 0.5603], ["O", 0.8738, 0.372, 0.4672], ["O", 0.8867, 0.1963, 0.7623], ["O", 0.3763, 0.079, 0.6453], ["Zr", 0.762, 0.3459, 0.7609], ["O", 0.5624, 0.9238, 0.589], ["O", 0.3789, 0.0895, 0.7399], ["Zr", 0.2345, 0.7028, 0.7642], ["O", 0.6845, 0.1639, 0.6154], ["O", 0.6401, 0.1729, 0.8728], ["Zr", 0.7745, 0.6752, 0.7525], ["O", 0.5801, 0.6596, 0.5838], ["O", 0.1475, 0.1004, 0.5871], ["O", 0.4769, 0.3173, 0.6991], ["O", 0.8508, 0.0446, 0.6893], ["O", 0.1152, 0.7243, 0.7177], ["O", 0.8543, 0.5043, 0.6131], ["Zr", 0.4541, 0.9485, 0.7017], ["Y", 0.9799, 0.8708, 0.6968], ["Zr", 0.4644, 0.4999, 0.7213], ["O", 0.0194, 0.8735, 0.8864], ["O", 0.8793, 0.6651, 0.5513], ["O", 0.3643, 0.3765, 0.9844], ["O", 0.052, 0.2405, 0.9488], ["Y", 0.9521, 0.5334, 0.8292], ["O", 0.0861, 0.424, 0.56], ["Y", 0.7146, 0.7946, 0.5493], ["O", 0.8423, 0.6284, 0.88], ["Zr", 0.4857, 0.4987, 0.8313], ["O", 0.1949, 0.6951, 0.4799], ["O", 0.7145, 0.2074, 0.4963], ["Zr", 0.8878, 0.4588, 0.5433], ["Zr", 0.6742, 0.6499, 0.8964], ["O", 0.9082, 0.1421, 0.8843], ["O", 0.5397, 0.2653, 0.9443], ["O", 0.213, 0.5301, 0.9512], ["O", 0.5924, 0.0699, 0.6809], ["Zr", 0.5112, 0.795, 0.7983], ["O", 0.9741, 0.2478, 0.6498], ["O", 0.2381, 0.3273, 0.6324], ["Zr", 0.5022, 0.2076, 0.6426], ["O", 0.1166, 0.0313, 0.684], ["O", 0.6511, 0.8519, 0.882], ["O", 0.8133, 0.7809, 0.4835], ["Y", 0.7387, 0.3319, 0.9009], ["O", 0.8921, 0.6547, 0.6864], ["O", 0.3676, 0.3794, 0.7772], ["Zr", 0.0931, 0.0826, 0.9098], ["O", 0.4928, 0.6707, 0.8622], ["O", 0.266, 0.5078, 0.7126], ["O", 0.8825, 0.8737, 0.989], ["O", 0.4609, 0.496, 0.4994], ["O", 0.135, 0.186, 0.7672], ["O", 0.8719, 0.5073, 0.7589], ["Zr", 0.4384, 0.1877, 0.8892], ["O", 0.5435, 0.0107, 0.4978]]}, "definitions": "The barrier for holes is the channel's valence edge less the insulator's, and that for electrons is the insulator's conduction edge less the channel's. By our own rule, the glass's valence edge passes over one filled level for every 20 anions, which in oxides usually puts it 0.2 to 0.7 eV under the highest, and with nitrogen can put it further. Its conduction edge passes over up to as many empty levels that are spread over fewer than ten atoms.", "run_times": ["r²SCAN and HSE06 on the channel's crystal in our DFT code (8 atoms): 26 s on 16 vCPUs (Intel Xeon).", "melt, quench and vibrations of the glass with PET-MAD, 6 runs (87 atoms): 726 to 2,023 s each on 4 vCPUs (AMD EPYC, Intel Xeon).", "r²SCAN relaxation of the glass in our DFT code, 6 runs (87 atoms): 100 to 357 s each on 16 vCPUs (AMD EPYC, Intel Xeon).", "levels of the glass in our DFT code, once with HSE06 and twice with dielectric-dependent PBE0, 6 runs (87 atoms): 132 to 382 s each on 16 vCPUs (AMD EPYC).", "melt and quench of the insulator on the channel with PET-MAD, 10 runs (220 atoms): 819 to 1,612 s each on 16 vCPUs (AMD EPYC, Intel Xeon).", "r²SCAN relaxation of the stack in our DFT code, 10 runs (220 atoms): 90 to 190 s each on 16 vCPUs (AMD EPYC, Intel Xeon)."]}